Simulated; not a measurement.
{"fragment": "Cu(Me-amd)", "formula": "CuC4H9N2", "abbreviations": {"Me-amd": "N,N'-dimethylacetamidinate, C4H9N2"}, "face": "θ-CuAl₂(001)", "about": "Part of a network of reactions for the thermal atomic layer deposition of CuAl2 on itself. The slab was cut from the crystal at rev-vdW-DF2's lattice (a = 6.044, c = 4.870 Å), and is 7.1 Å thick, with its lowest 55% of atoms held and Al outermost. In rev-vdW-DF2 it had the lowest surface energy of 29 endings of 9 low-index faces that aren't polar, each in its smallest cell, at chemical potentials midway between those of the film's equilibria with its two neighbouring solids. In rev-vdW-DF2's tests of this slab with Cl, CO and an adatom, a finer k-mesh than the energies' moved an energy of adsorption by up to 0.07 eV (5.8%), a wider cell (where the site was the same) by 0.02 eV (1.8%), and more held layers by 0.10 eV (8.0%), where the percentages are of those energies' mean size. The film is taken to be this form of the crystal, though it may grow in another, or be amorphous.", "method": "Plane-wave PAW DFT. rev-vdW-DF2 made the structures and vibrations, from starts that learned potentials proposed, and r²SCAN+rVV10, optB88-vdW and RPBE are single points on those structures. optB88-vdW is close kin to rev-vdW-DF2, so their agreement shows little, and RPBE has no dispersion, so it binds large fragments too weakly. A star marks what is adsorbed. Each fragment is alone in its cell on a clean face, where a film that grows is crowded and rough. Energies are electronic, with no zero-point energy unless they say so. The slab is Al64Cu24, with its lowest 48 atoms held, in a cell of 1.46 nm² by 25 Å, with a dipole correction. Its k-mesh is 3×3 for structures and 3×3 for energies, which are extrapolated from a Gaussian smearing of 0.2 eV. Each energy had a search for lower electronic states. rev-vdW-DF2's also tested for a magnet, and the other methods have spin only where it found one. Free molecules and solids were relaxed in rev-vdW-DF2 too, in cells and meshes of their own, and each method has one cutoff for them and the slab. Atoms count as bonded within 1.22 times the sum of their covalent radii plus 0.1 Å, and hollows of different stacking aren't told apart. Wavenumbers are with the slab held still, so by the reduced mass the stretch of a bond to one of its atoms is too low, by up to about half where that atom is much the lighter.", "search": "The learned potential PET-MAD relaxed 64 starts, which were made by bringing the free molecule down onto the face, and as that could put its centre on the slab, 48 more that were docked. It then tried 32 changes to the lowest. Another learned potential relaxed 96 more starts. DFT relaxed 5 of the proposed structures.", "known_errors": ["Against 9 binding energies of H, O and small molecules on Ru, Rh and Ir, derived from measurements, the mean absolute error was 0.33 eV (29% of the mean size) in rev-vdW-DF2, 0.49 (43%) in r²SCAN+rVV10, 0.33 (29%) in optB88-vdW and 0.29 (25%) in RPBE. In rev-vdW-DF2, all of them were too strong. RPBE's error is mostly that of NH₃ and two alkanes, which it binds too weakly or not at all. In rev-vdW-DF2, 7 differences between them of over 0.2 eV (0.61 on average) were 25% off, and 100% had the right sign. So rev-vdW-DF2 missed our pass mark (0.2 eV and 25%, with differences under 50% off and 85% right in sign). Trends between faces are barely tested. No measured case had a halogen, a precursor or a large ligand, or was on Mo or a compound.", "In all 26 whole reactions that were checked against tabulated enthalpies (of metal halides, carbonyls and RuO₄), all four methods put the way from the gaseous precursor to the film too far uphill, by a mean 1.6 to 1.9 eV a molecule (47% to 57% of the mean size). Their spread doesn't show this error, and how it's shared among the steps is unknown.", "A random 75 early fragments were searched again, about three times as hard and from another seed. In rev-vdW-DF2 that found a state over 0.1 eV lower (3% of a mean formation energy) in 6 of them, by at most 0.8 eV. The larger ones among them had had about 50 to 65 starts on PET-MAD, where later ones have 112."], "first_starts_that_became_something_else_on_PET-MAD": {"Cu* + Me-amd*": 2}, "adsorption_energy_eV": {"reaction": "Cu(Me-amd)(g) → Cu(Me-amd)*", "rev-vdW-DF2": -4.42, "r²SCAN+rVV10": -4.83, "optB88-vdW": -4.48, "RPBE": -3.41, "range": "1.42 eV, 33% of their mean size (0.41 eV without RPBE)", "signs": "agree"}, "formation_energy_eV": {"reaction": "Cu(solid) + 4 CH4(g) + 2 NH3(g) → Cu(Me-amd)* + 6.5 H2(g)", "rev-vdW-DF2": 3.08, "r²SCAN+rVV10": 3.68, "optB88-vdW": 2.91, "RPBE": 4.56, "range": "1.65 eV, 46% of their mean size (0.77 eV without RPBE)", "signs": "agree"}, "desorption": {"about": "Whole, by detailed balance with an ideal gas, assuming that every collision sticks with no barrier, on 15 sites a nm². It may react sooner. The adsorbate's atoms vibrate harmonically on a rigid slab, with imaginary modes and those under 50 cm⁻¹ raised to that, which understates the entropy of what is loosely bound.", "°C": [200, 300, 400], "rev-vdW-DF2_zero_point_change_on_adsorbing_eV": 0.1, "free_energy_of_adsorption_at_10_Pa_eV": {"rev-vdW-DF2": [-2.86, -2.56, -2.26], "r²SCAN+rVV10": [-3.27, -2.97, -2.66], "optB88-vdW": [-2.92, -2.62, -2.32], "RPBE": [-1.85, -1.55, -1.24]}, "log10_rate_constant_per_s": {"rev-vdW-DF2": [-26.7, -18.7, -13.1], "r²SCAN+rVV10": [-31.0, -22.3, -16.2], "optB88-vdW": [-27.3, -19.3, -13.6], "RPBE": [-15.9, -9.8, -5.6], "range": [15.1, 12.5, 10.6], "range_without_RPBE": [4.3, 3.6, 3.1]}}, "in_rev-vdW-DF2": {"bonded": "Cu to 4 Al and 1 Cu; N to 1 Al", "bonds_to_the_slab_Å": {"Cu1–Cu(s)": [2.33], "Cu1–Al(s)": [2.51, 2.55, 2.55, 2.59], "N12–Al(s)": [1.95]}, "own_bonds_Å": {"Cu1–N6": 1.9, "C2–N6": 1.46, "N6–C7": 1.33, "C7–C8": 1.51, "C7–N12": 1.35, "N12–C13": 1.46}, "bader_charge_e": -1.28, "bader_charges_e": {"Cu1": -0.57, "C2": 0.34, "N6": -1.13, "C7": 1.02, "C8": 0.02, "N12": -1.36, "C13": 0.32}, "work_function_eV": {"clean": 4.06, "with_it": 3.35}, "d_band_centre_of_the_bonded_atoms_when_clean_eV": -3.8, "largest_move_of_a_slab_atom_Å": 0.73, "wavenumbers_cm-1": "37 56 76 80 102 118 132 163 170 177 228 249 287 293 374 403 526 568 629 825 971 1006 1028 1073 1087 1111 1141 1156 1345 1373 1383 1412 1419 1427 1439 1443 1456 1460 1523 2896 2901 2949 2954 2961 2984 3004 3020 3083", "poses_and_their_eV_above_it_on_the_structures_mesh": [["Cu to 4 Al and 1 Cu; N to 1 Al", 0.0], ["Cu to 4 Al and 1 Cu; N to 1 Al (×2)", 0.12], ["Cu to 4 Al and 2 Cu; N to 1 Al", 0.18], ["Cu to 4 Al and 1 Cu; N to 1 Al (×2)", 0.24]], "structure_Å": "Cu1 0.00 0.00 1.26; C2 0.39 -0.39 4.09; H3 1.05 -1.09 3.57; H4 1.02 0.30 4.68; H5 -0.24 -0.97 4.79; N6 -0.41 0.32 3.09; C7 -1.36 1.17 3.46; C8 -1.60 1.49 4.91; H9 -2.63 1.22 5.20; H10 -1.50 2.58 5.08; H11 -0.91 0.98 5.57; N12 -2.13 1.77 2.52; C13 -3.12 2.75 2.99; H14 -3.66 3.14 2.11; H15 -3.87 2.30 3.66; H16 -2.65 3.61 3.50; Cu(s) -0.13 0.07 -1.06; Al(s) 0.86 2.13 0.06; Al(s) 2.01 -0.95 0.09; Al(s) -2.08 1.33 0.62; Al(s) -1.07 -1.99 0.09"}, "doubts": ["Some of these results are doubtful; see the notes after them."], "notes_on_the_results": {"doubts": ["In DFT 1 of its 5 starts didn't stay whole, and the lowest of those became Cu* + Me-amd*, so this minimum may be a high and short-lived one, whose energy is no guide to how strongly the face binds it."]}, "run_times": ["a search for a fragment's poses with the learned potential PET-MAD (104 atoms): 930 s on 16 vCPUs (AMD EPYC).", "relaxations with a learned potential, and not DFT (104 atoms): 33 s on one shared H100.", "rev-vdW-DF2 relaxation of a slab, 5 runs (104 atoms): 258 to 387 s each on 32 vCPUs (AMD EPYC).", "rev-vdW-DF2 relaxation of a slab (88 atoms): 45 s on 16 vCPUs (AMD EPYC).", "rev-vdW-DF2 single point on a slab, with a search for lower electronic states, 3 runs (88 to 104 atoms): 29 to 363 s each on 16 vCPUs (AMD EPYC).", "r²SCAN+rVV10 single point on a slab, with a search for lower electronic states, 2 runs (88 to 104 atoms): 112 to 230 s each on 16 vCPUs (AMD EPYC).", "optB88-vdW single point on a slab, with a search for lower electronic states, 2 runs (88 to 104 atoms): 32 to 68 s each on 16 vCPUs (AMD EPYC).", "RPBE single point on a slab, with a search for lower electronic states, 2 runs (88 to 104 atoms): 34 to 59 s each on 16 vCPUs (AMD EPYC).", "rev-vdW-DF2 force constants of an adsorbate by finite differences in the DFT code, 3 runs (104 atoms): 1,046 to 1,224 s each on 16 vCPUs (AMD EPYC)."]}